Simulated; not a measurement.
{"formula": "Sr2FeTaO6", "space_group": "P2_1/c", "property": "Bader charges", "method": {"name": "r²SCAN+U (U = 2.5 eV on Fe), with Bader's analysis of the density", "program": "our DFT code", "known_error": "In our tests on over 100 crystals, our DFT code's and VASP's mean charges of an element differed by 0.01 e in the median, and by about 0.3 e at most, in perchlorates, where our DFT code's match a calculation with all the electrons."}, "notes": ["A Bader charge is not an oxidation state: in a salt it's usually smaller, and in an alloy it also counts how the atoms share the space.", "Our own script averages the atoms' charges, and gives any maximum of the density on a bond between two like atoms of a non-metal or metalloid to those atoms.", "The values leave out spin–orbit coupling.", "The remaining notes are on the crystal's structure and ground state.", "In our tests on oxides, the gap in r²SCAN with a U missed measured ones by 0.5 eV on average, and was about as often too wide as too narrow.", "r²SCAN+U can choose the wrong magnetic order, or give one to a crystal that really has none."], "structure": {"cell": {"a": 5.634, "b": 5.613, "c": 9.724, "beta": 125.41}, "sites": [["Sr", "4e", 0.2472, 0.009, 0.7497], ["Fe", "2a", 0, 0, 0], ["Ta", "2d", 0.5, 0, 0.5], ["O", "4e", 0.2137, 0.234, 0.4746], ["O", "4e", 0.241, 0.7383, 0.4745], ["O", "4e", 0.3015, 0.0035, 0.2525]], "relaxed_in": "r²SCAN+U (U = 2.5 eV on Fe)", "starting_structure": "a calculated one from the Materials Project"}, "values": {"mean_charges_e": {"Sr": 1.63, "Fe": 1.96, "Ta": 2.97, "O": -1.37}, "mean_basin_volumes_Å3": {"Sr": 15.8, "Fe": 7.4, "Ta": 8.8, "O": 12.9}}, "ground_state": {"method": "r²SCAN+U", "program": "our DFT code", "energy_above_hull_meV_per_atom": 0, "magnetic_order": "antiferromagnetic"}, "run_times": {"this_property": ["Our DFT code, r²SCAN+U single point with Bader charges (40 atoms, 80 k-points, spin-polarised): 62 s on 16 vCPUs (AMD EPYC)."]}}